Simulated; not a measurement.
{"material": "amorphous SiO₂/largely crystalline HfO₂ with an oxide layer of 75% Ba and 25% Eu", "family": "dipole layers between amorphous silica and largely crystalline hafnia", "design": {"dopant": "Eu", "codopant": "Ba", "share": 75}, "added_cations_1e14_per_cm2": {"Ba": 5.44, "Eu": 1.81}, "method": "Learned potentials made this structure. NEP89 quenched the two films, and PET-MAD relaxed them, and then, with every mass set to 25 u, melted the middle of the stack at 5000 K, held it at 3200 K for 4.5 ps, cooled it to 1400 K in 9 ps and then to 100 K, and relaxed it. r²SCAN in VASP at 420 eV (PAW, Γ point, dipole correction) then relaxed it for up to 12 steps, towards 0.12 eV/Å. Atoms tagged 0 stayed where the potentials put them, and those tagged 2 moved as one body. A threshold shift is the vacuum step of a blank, which is the same stack with a layer of HfO₂, less this stack's. The learned potential is poor for open 4f shells, so it melted Y in place of Eu, and only the DFT relaxation tells the two apart. There Eu is trivalent, with its 4f electrons held in the core, so their levels are left out of the gap. Our DFT code has no PAW file of Eu, Gd or Yb with 4f in the core, so VASP calculated these cells. The undoped ones are our DFT code's.", "check_against_measurements": "This method missed its check: for six elements, differences between mean shifts were 0.32 V off, where 0.25 was allowed and predicting no change gives 0.44. That supports a large change's direction, and not its size. The other quantities are unchecked. No measured shift was compared for Ba. No measured shift was compared for Eu.", "limits": "There is no silicon channel, gate metal or fixed charge, and the layer was put at the interface by hand. The potentials have no explicit long-range electrostatics. PET-MAD's energies favour large dipoles more than r²SCAN's do, so it probably exaggerates differences between layers. The slab's free faces can set its gap. The melt's height is fixed by an assumed volume for each oxide, which the added thickness mostly repeats.", "note": "This is one small glass. Its step scatters from glass to glass by 0.6 to 1.2 V, depending on the layer, so only the mean of many is a prediction. A state's shares are of its weight inside VASP's PAW spheres, and another division would give other shares.", "zero_of_the_shifts": "The blank only adds HfO₂ to HfO₂, which should shift nothing, yet its vacuum step lies 0.26 ± 0.05 V from that of the stack with no layer, for an unknown cause. So the zero of these shifts is unsure by about that much, and those from the blank were mostly more negative than the measured ones.", "threshold_shift_of_all_cells_V": {"mean": -1.198, "standard_error": 0.086, "cells": 127, "mean_from_the_stack_with_no_layer": -0.934}, "r2SCAN": {"vacuum_step_hafnia_less_silica_eV": 0.018, "slab_gap_eV": 4.03, "highest_filled_state_shares": {"O": 0.95, "Si": 0.0, "Hf": 0.05, "Ba": 0.0, "Eu": 0.0}, "lowest_empty_state_shares": {"O": 0.53, "Si": 0.3, "Hf": 0.02, "Ba": 0.03, "Eu": 0.12}, "threshold_shift_V": -0.814, "largest_force_left_eV_per_angstrom": 0.388, "dopants": {"Ba": {"effective_coordination_number": 5.91, "oxygen_bond_angstrom": 2.742, "share_of_its_oxygens_on_Si": 0.67, "share_of_its_oxygens_on_Hf": 0.59}, "Eu": {"effective_coordination_number": 5.09, "oxygen_bond_angstrom": 2.292, "share_of_its_oxygens_on_Si": 0.91, "share_of_its_oxygens_on_Hf": 0.27}}, "Si_O_Si_bridges": 37, "oxygens_on_one_Si": 21, "O_O_bonds": 0}, "structure_from_the_learned_potentials": {"cell_angstrom": [10.5, 10.5, 30.0], "elements": "O Si O O Si O O O Si O O O Si Si O O Si O O Si Si Si O O O O O O O Si Si O O Si O Si Si O Si O O O O O O O Si O O Si O Si O Si O Si O O O Si O O O Si O O Si Si O O O O O O Hf O O Hf O Hf O Hf O O Hf O O O O O O Hf O O Hf Hf O O Hf O Hf O O O O O O Hf Hf Hf O Hf O Hf Hf O Hf O O O O Hf O O O Hf Hf O O Hf O O O Hf O O Hf O O O Hf O O O Ba O Ba Ba Ba Eu Ba O O O O O O Eu Ba O O", "tags": "11101001111001111000000001101101110011010000100011111010011010010000101122212222121121212211212111112211211111222112112211221221122212111222122111111111111111111", "positions_angstrom": [[6.205, 8.499, 13.51], [7.142, 8.835, 14.81], [6.017, 6.212, 9.392], [5.727, 4.44, 7.548], [2.825, 7.405, 11.554], [9.86, 3.636, 6.148], [4.069, 10.345, 7.887], [9.61, 9.477, 10.77], [2.112, 1.255, 16.288], [6.838, 3.766, 9.874], [6.726, 5.348, 13.065], [3.89, 1.062, 5.544], [5.192, 7.603, 6.332], [6.78, 10.484, 9.876], [0.936, 5.024, 10.375], [3.26, 5.689, 9.173], [1.692, 6.099, 9.44], [2.062, 2.992, 5.897], [9.553, 6.292, 6.306], [6.739, 4.906, 8.706], [4.602, 10.347, 6.342], [10.162, 10.208, 6.774], [0.714, 2.523, 8.084], [4.682, 3.587, 5.46], [3.867, 2.398, 7.803], [8.467, 3.938, 14.656], [3.491, 1.391, 17.21], [0.279, 1.008, 5.977], [9.067, 2.497, 9.491], [8.974, 8.263, 10.068], [3.622, 2.554, 6.183], [1.729, 7.494, 10.32], [6.151, 9.376, 10.806], [7.412, 3.941, 13.366], [6.201, 0.14, 6.509], [4.479, 6.776, 9.176], [1.5, 6.116, 17.188], [0.749, 1.437, 10.433], [4.22, 1.172, 8.829], [3.383, 1.145, 10.185], [7.399, 4.626, 5.572], [4.439, 8.884, 5.634], [8.222, 4.952, 8.019], [5.248, 6.187, 5.538], [5.79, 1.077, 9.167], [1.017, 6.368, 8.014], [5.783, 4.693, 5.955], [9.318, 7.638, 8.642], [0.713, 4.261, 13.016], [1.674, 4.597, 11.806], [2.246, 0.943, 12.519], [2.176, 1.738, 11.162], [0.781, 1.667, 17.213], [8.778, 4.847, 6.472], [8.231, 7.178, 10.916], [7.301, 9.563, 7.012], [8.658, 9.953, 6.233], [2.554, 3.303, 11.348], [0.564, 7.366, 16.915], [10.303, 7.266, 7.398], [7.498, 1.116, 10.845], [10.142, 0.188, 8.328], [4.367, 7.405, 7.703], [7.876, 2.695, 10.574], [7.586, 9.566, 8.614], [0.325, 8.695, 6.744], [10.347, 1.604, 9.096], [0.586, 2.57, 6.469], [8.184, 3.31, 12.038], [6.732, 8.081, 6.609], [0.99, 4.86, 16.312], [4.288, 7.469, 10.666], [8.78, 9.493, 22.526], [5.28, 6.77, 22.725], [1.781, 8.244, 24.11], [6.989, 8.172, 20.763], [3.522, 1.849, 24.534], [0.027, 0.408, 23.004], [5.273, 4.241, 22.528], [0.027, 5.657, 23.011], [8.476, 5.627, 18.643], [5.282, 8.244, 24.115], [5.22, 2.174, 20.057], [1.875, 2.246, 20.214], [7.028, 0.406, 23.012], [3.579, 5.334, 20.849], [7.026, 1.846, 24.54], [6.993, 0.175, 20.801], [0.03, 9.54, 24.478], [1.778, 6.77, 22.723], [8.251, 8.431, 18.579], [8.852, 4.55, 20.246], [1.777, 1.52, 22.718], [6.916, 2.111, 17.138], [8.774, 2.993, 24.115], [1.628, 9.232, 20.478], [3.261, 8.06, 20.206], [1.696, 5.744, 18.828], [6.917, 1.399, 19.06], [5.495, 5.401, 18.75], [1.775, 2.992, 24.112], [7.033, 9.54, 24.488], [3.532, 3.671, 18.998], [0.003, 0.26, 20.897], [3.53, 7.1, 24.534], [6.633, 7.917, 16.046], [3.587, 0.104, 20.886], [5.397, 4.118, 20.341], [0.257, 1.445, 19.19], [3.727, 6.444, 19.051], [0.027, 1.845, 24.536], [3.528, 5.657, 23.009], [8.779, 6.77, 22.724], [3.508, 1.482, 19.252], [1.692, 4.259, 20.286], [8.777, 1.523, 22.722], [7.572, 1.773, 15.3], [6.387, 2.743, 13.938], [3.532, 9.542, 24.486], [0.031, 7.098, 24.539], [10.313, 3.382, 19.437], [8.752, 9.368, 20.313], [5.285, 9.491, 22.529], [5.278, 1.519, 22.726], [6.998, 5.512, 20.868], [8.781, 8.244, 24.112], [7.027, 5.656, 23.013], [0.085, 5.374, 20.97], [10.458, 8.282, 20.251], [3.527, 0.406, 23.008], [7.018, 4.288, 24.489], [1.784, 9.491, 22.525], [5.231, 7.895, 18.792], [5.274, 2.994, 24.114], [5.264, 0.061, 18.769], [8.867, 0.584, 18.912], [5.233, 9.316, 20.383], [8.769, 4.243, 22.531], [7.032, 7.096, 24.54], [1.775, 4.241, 22.529], [7.032, 6.948, 19.181], [0.02, 4.288, 24.485], [3.523, 4.291, 24.486], [7.406, 3.147, 19.921], [8.768, 6.279, 16.051], [8.746, 8.656, 14.624], [10.059, 9.628, 16.737], [4.684, 0.08, 12.719], [4.353, 9.142, 16.606], [0.283, 3.305, 14.882], [0.36, 9.809, 12.993], [3.155, 6.492, 17.048], [2.696, 5.871, 12.13], [2.809, 8.559, 12.611], [2.284, 2.456, 15.21], [9.463, 1.407, 15.012], [1.99, 10.273, 15.692], [6.371, 7.17, 11.86], [4.223, 3.845, 16.378], [1.786, 10.465, 18.912], [6.738, 10.451, 15.09]]}, "structure_after_r2SCAN": {"cell_angstrom": [10.5, 10.5, 30.0], "elements": "O Si O O Si O O O Si O O O Si Si O O Si O O Si Si Si O O O O O O O Si Si O O Si O Si Si O Si O O O O O O O Si O O Si O Si O Si O Si O O O Si O O O Si O O Si Si O O O O O O Hf O O Hf O Hf O Hf O O Hf O O O O O O Hf O O Hf Hf O O Hf O Hf O O O O O O Hf Hf Hf O Hf O Hf Hf O Hf O O O O Hf O O O Hf Hf O O Hf O O O Hf O O Hf O O O Hf O O O Ba O Ba Ba Ba Eu Ba O O O O O O Eu Ba O O", "tags": "11101001111001111000000001101101110011010000100011111010011010010000101122212222121121212211212111112211211111222112112211221221122212111222122111111111111111111", "positions_angstrom": [[6.053, 8.314, 13.763], [7.188, 8.662, 14.914], [6.016, 6.205, 9.39], [5.727, 4.44, 7.548], [2.838, 7.414, 11.538], [9.86, 3.636, 6.148], [4.069, 10.345, 7.887], [9.686, 9.324, 10.828], [2.294, 1.358, 15.992], [6.808, 3.718, 9.826], [6.653, 5.175, 13.044], [3.89, 1.062, 5.544], [5.192, 7.603, 6.332], [6.826, 10.421, 9.896], [0.926, 5.048, 10.352], [3.274, 5.676, 9.169], [1.71, 6.099, 9.424], [2.062, 2.992, 5.897], [9.553, 6.292, 6.306], [6.739, 4.906, 8.706], [4.602, 10.347, 6.342], [10.162, 10.208, 6.774], [0.714, 2.523, 8.084], [4.682, 3.587, 5.46], [3.867, 2.398, 7.803], [8.415, 3.703, 14.542], [3.659, 1.531, 16.891], [0.279, 1.008, 5.977], [9.053, 2.514, 9.377], [9.103, 8.061, 10.172], [3.622, 2.554, 6.183], [1.758, 7.505, 10.289], [6.28, 9.323, 10.903], [7.383, 3.766, 13.247], [6.201, 0.14, 6.509], [4.479, 6.776, 9.176], [1.702, 6.231, 16.854], [0.687, 1.463, 10.464], [4.22, 1.172, 8.829], [3.314, 1.168, 10.134], [7.399, 4.626, 5.572], [4.439, 8.884, 5.634], [8.222, 4.952, 8.019], [5.248, 6.187, 5.538], [5.751, 1.002, 9.274], [1.017, 6.368, 8.014], [5.783, 4.693, 5.955], [9.318, 7.638, 8.642], [0.637, 4.383, 12.97], [1.648, 4.627, 11.786], [2.251, 0.916, 12.474], [2.143, 1.743, 11.148], [0.933, 1.837, 16.847], [8.778, 4.847, 6.472], [8.297, 6.982, 10.965], [7.301, 9.563, 7.012], [8.658, 9.953, 6.233], [2.505, 3.309, 11.356], [0.72, 7.401, 16.406], [10.303, 7.266, 7.398], [7.6, 1.076, 10.776], [10.142, 0.188, 8.328], [4.367, 7.405, 7.703], [7.891, 2.667, 10.486], [7.586, 9.566, 8.614], [0.325, 8.695, 6.744], [10.347, 1.604, 9.096], [0.586, 2.57, 6.469], [8.239, 3.302, 11.92], [6.732, 8.081, 6.609], [1.283, 4.874, 16.083], [4.298, 7.481, 10.651], [8.905, 9.689, 22.154], [5.406, 6.966, 22.354], [1.907, 8.44, 23.74], [7.117, 8.383, 20.19], [3.648, 2.044, 24.163], [0.153, 0.604, 22.633], [5.399, 4.436, 22.157], [0.153, 5.852, 22.64], [8.581, 5.884, 18.226], [5.408, 8.439, 23.744], [5.347, 2.434, 19.719], [1.977, 2.449, 19.878], [7.154, 0.602, 22.641], [3.71, 5.522, 20.486], [7.152, 2.042, 24.168], [7.131, 0.377, 20.483], [0.156, 9.735, 24.107], [1.904, 6.965, 22.352], [8.463, 8.788, 18.155], [8.946, 4.839, 19.866], [1.903, 1.716, 22.348], [7.043, 2.174, 16.87], [8.9, 3.188, 23.744], [1.773, 9.476, 20.13], [3.378, 8.272, 19.916], [1.831, 5.974, 18.504], [7.035, 1.613, 18.813], [5.583, 5.623, 18.392], [1.9, 3.188, 23.741], [7.159, 9.735, 24.117], [3.581, 3.837, 18.613], [0.15, 0.48, 20.543], [3.656, 7.296, 24.163], [6.883, 7.682, 16.214], [3.696, 0.332, 20.532], [5.602, 4.379, 19.997], [0.376, 1.677, 18.865], [3.848, 6.648, 18.754], [0.152, 2.041, 24.164], [3.654, 5.853, 22.638], [8.905, 6.966, 22.353], [3.647, 1.718, 18.936], [1.799, 4.449, 19.938], [8.903, 1.719, 22.351], [7.648, 1.656, 15.118], [6.414, 2.478, 13.685], [3.658, 9.738, 24.115], [0.157, 7.293, 24.168], [10.415, 3.602, 19.074], [8.875, 9.59, 19.957], [5.411, 9.686, 22.158], [5.404, 1.715, 22.354], [7.13, 5.715, 20.515], [8.907, 8.439, 23.741], [7.153, 5.851, 22.642], [0.198, 5.579, 20.599], [10.605, 8.55, 19.798], [3.653, 0.602, 22.638], [7.144, 4.484, 24.118], [1.91, 9.687, 22.154], [5.257, 8.129, 18.43], [5.4, 3.19, 23.743], [5.391, 0.271, 18.48], [9.0, 0.841, 18.62], [5.343, 9.492, 20.035], [8.894, 4.438, 22.16], [7.158, 7.292, 24.169], [1.9, 4.437, 22.158], [7.164, 7.306, 18.441], [0.146, 4.484, 24.114], [3.649, 4.487, 24.115], [7.545, 3.4, 19.546], [9.075, 6.126, 15.644], [8.734, 8.476, 14.478], [10.241, 9.678, 16.592], [4.649, 0.066, 12.733], [4.382, 9.302, 16.356], [0.356, 3.208, 14.809], [0.391, 9.8, 13.049], [3.323, 6.657, 16.716], [2.701, 5.879, 12.107], [2.837, 8.575, 12.58], [2.458, 2.496, 14.852], [9.519, 1.218, 14.818], [2.152, 10.359, 15.433], [6.373, 7.118, 11.95], [4.258, 4.075, 16.052], [1.912, 10.682, 18.543], [6.846, 10.274, 15.198]]}, "run_times": ["melt and quench of 2 cells with the learned potential PET-MAD, 64 runs (161 atoms): 1,944 to 5,264 s each on 4 vCPUs (AMD EPYC, Intel Xeon).", "r²SCAN relaxation in VASP, 128 runs (161 atoms): 1,142 to 6,429 s each on 16 vCPUs (AMD EPYC, Intel Xeon).", "HSE06 single point in VASP, 4 runs (161 atoms): 1,401 to 2,580 s each on 16 vCPUs (AMD EPYC)."]}